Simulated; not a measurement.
{"formula": "VMoRh6", "space_group": "P-6m2", "property": "Bader charges", "method": {"name": "r²SCAN, with Bader's analysis of the density", "program": "our DFT code", "known_error": "In our tests on over 100 crystals, our DFT code's and VASP's mean charges of an element differed by 0.01 e in the median, and by about 0.3 e at most, in perchlorates, where our DFT code's match a calculation with all the electrons."}, "notes": ["A Bader charge is not an oxidation state: in a salt it's usually smaller, and in an alloy it also counts how the atoms share the space.", "Our own script averages the atoms' charges, and gives any maximum of the density on a bond between two like atoms of a non-metal or metalloid to those atoms.", "Electrons between the atoms, as in an electride, count as an atom's unless the density has a maximum there."], "structure": {"cell": {"a": 5.425, "c": 4.306}, "sites": [["V", "1a", 0, 0, 0], ["Mo", "1d", "1/3", "2/3", 0.5], ["Rh", "3j", 0.5001, 0.4999, 0], ["Rh", "3k", 0.8342, 0.1658, 0.5]], "relaxed_in": "r²SCAN", "starting_structure": "a calculated one from the Open Quantum Materials Database"}, "values": {"mean_charges_e": {"V": 1.29, "Mo": 1.02, "Rh": -0.39}, "mean_basin_volumes_Å3": {"V": 9.2, "Mo": 12.3, "Rh": 14.7}}, "ground_state": {"method": "r²SCAN", "program": "our DFT code", "energy_above_hull_meV_per_atom": 0, "magnetic_order": "none"}, "run_times": {"this_property": ["Our DFT code, r²SCAN single point with Bader charges (8 atoms, 972 k-points): 35 s on 4 vCPUs (AMD EPYC)."]}}